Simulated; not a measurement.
{"formula": "SrNi2Sn", "space_group": "R-3m", "property": "optical response and colour of a metal", "method": {"name": "r²SCAN", "program": "dft", "known_error": "In our tests on 21 metals, its reflectance near 633 nm missed the measured one by 4 percentage points in the median, but by 19 to 28 in copper, TiN and AuAl₂, and in an earlier test by 38 in VN."}, "notes": ["The spectrum is that of independent particles, without local fields or spin–orbit coupling. The free electrons' damping isn't calculated, but taken as 0.1 eV. The transitions between bands are smeared by 0.1 eV, and their lifetimes, which would smooth peaks and dips, are left out.", "A reflectance is a flat surface's at normal incidence, and the colour is that of its mirror reflection in daylight. They and ε are means over polarisations. The film is free-standing and has that mean ε, and the sunlight is AM1.5G. The sphere is far smaller than the wavelength, and a value for a range is a mean over photon energy. The dip is the lowest clear local minimum from 390 to 750 nm, and its place is only rough.", "The lowest plasmon is taken as the first energy at which ε₁ rises through zero with an ε₂ under 2, or under 5 if that zero is sharp. The strongest peak of energy loss can lie far higher. Over 8 eV ε₁ often grazes zero, so the plasmon can be many eV wide, and another zero could have counted. Its energy hasn't been tested against measurement."], "values": {"unscreened_plasma_energy_of_free_electrons_eV": 5.2, "least_unscreened_plasma_energy_over_polarisations_eV": 2.16, "polarisation_of_plasmon_and_onset": "across c", "lowest_plasmon_eV": 12.01, "interband_onset_eV": null, "reflectance_percent": {"450 nm": 49, "550 nm": 45, "633 nm": 41, "650 nm": 42}, "permittivity_at_633_nm": {"ε1": 1.1, "ε2": 9.7}, "dip_in_reflectance": {"wavelength_nm": 620, "reflectance_percent": 41}, "interband_ε2": {"0.5 eV": 1.9, "0.75 eV": 2.5, "1 eV": 5.8, "1.25 eV": 15, "1.5 eV": 11, "2 eV": 9.7, "3 eV": 6.4, "5 eV": 4.1}, "colour_CIELAB": {"L*": 72, "a*": -2, "b*": -4, "C*": 4}, "sunlight_absorbed_by_an_opaque_piece_percent": 45, "daylight_through_a_10_nm_film_percent": 37, "width_of_hyperbolic_range_eV": 0.62, "absorption_of_a_small_sphere_in_water_um2_per_um3": {"400 to 700 nm": 27, "700 to 1350 nm": 8.4}, "mean_interband_ε2_from_800_to_2500_nm": 7.4}, "structure": {"cell": {"a": 4.349, "c": 15.788}, "sites": [["Sr", "3a", 0, 0, 0], ["Ni", "6c", 0, 0, 0.1867], ["Sn", "3b", 0, 0, 0.5]], "relaxed_in": "r²SCAN", "starting_structure": "a calculated one from the Alexandria database"}, "ground_state": {"method": "r²SCAN", "program": "dft", "energy_above_hull_meV_per_atom": 76, "magnetic_order": "none"}, "notes_on_the_results": {"notes": ["The free electrons' plasma energy is 5.20 eV (6.2 across c and 2.2 along c). The plasmon is given for light polarised across c, where the crystal conducts best. That polarisation's ε₁ first rises through zero at 2.01 eV, but with an ε₂ of 8.9 that is too damped to count as a plasmon. The lowest zero that is sharp, or has little loss, is the plasmon at 12.01 eV.", "Up to 8 eV, the mean ε₂ of the transitions between bands has local peaks of 15 at 1.3 eV, 11 at 2.2 eV, 6.7 at 4.3 eV and 5.9 at 7.0 eV. For light polarised across c, the ε₂ of the transitions between bands is already over 1 at 0.3 eV, the lowest energy that is looked at, so no onset is given. A clear window, in which it stays under 1 just above the plasmon, is looked for only where the plasmon lies under 5 eV.", "At 633 nm, by axis, ε is −0.71 + 8.2i across c and 4.7 + 13i along c.", "Between 0.5 and 5 eV, a small sphere of it in water absorbs with its most prominent peak at 3.43 eV, where its cross-section for each volume is 61 μm² per μm³ and ε is −1.4 + 4.4i for the polarisation that absorbs most. By 5 eV that cross-section has risen further, to 80. The sphere's plasmon needs ε₁ near −3.5 and a small ε₂.", "From 0.58 eV to 1.20 eV the crystal is hyperbolic: ε₁ is negative for one polarisation and positive for another, and in both larger in size than ε₂. The loss matters least at 0.72 eV, where ε is −59 + 13i across c and 9.1 + 2.0i along c. Its lower end is set by the positive ε₁, and just beyond it ε is 2.6 + 3.1i along c. Its upper end is set by the positive ε₁, and just beyond it ε is 23 + 25i along c."]}, "run_times": {"this_property": ["r²SCAN single point with independent-particle optics (4 atoms, 700 k-points, 175-point k-mesh for the optics, 72 bands, k·p interpolation between the k-points): 45 s on 4 vCPUs (AMD EPYC)."]}}